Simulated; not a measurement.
{"film": "amorphous Ga–Zn oxide (Ga:Zn = 2:1)", "defect": "one added H", "method": "Plane-wave PAW DFT in VASP 6.6.1, with the potentials In_d, Ga_d_GW, Zn, O and H, at 450 eV, in a periodic amorphous cell of about 72 metal atoms, made self-consistent at the one k-point (¼, ¼, ¼). Each run begins with a rough one in PBEsol, which in a charged cell gives a BRMIX warning, as it starts from neutral atoms. Every run is a single point at a structure that r²SCAN relaxed in our DFT code, in a cell that a learned potential had quenched. A defect's structure is a minimum from a search about one site. It needn't be the lowest there, nor its charge the stable one. The cell has one defect for about 100 O, and a uniform background cancels any charge. Its O are matched to the perfect film's by the least movement, which also names any vacant site, and a distance from the defect is from the nearest of that site and its H. r²SCAN and LAK are meta-GGAs, and HSE06 is a screened hybrid. A quadrupole coupling, as NMR sees it, is C_Q = eQV_zz/h, where V_zz is the largest principal value in size of the electric field gradient at the nucleus, with the atoms at rest and no spin. η is that tensor's asymmetry, from 0 to 1, and near 1 the sign of C_Q means little. Q is 2.85783 for ²H, −25.58 for ¹⁷O, 772 for ¹¹⁵In, 107 for ⁷¹Ga and 122 for ⁶⁷Zn, in mb (Pyykkö, Mol. Phys. 116, 1328, 2018), the last good to 8%. The cores are frozen, so their polarisation is left out. The atoms described are any H, any hydroxyl's O, the nearest metal to any H on metal and, where electrons are trapped, the nearby metal or pair of metals whose spheres gain most s electrons in r²SCAN. Beside an H, those must also match the metals that hold the electrons in our DFT code. If that leaves no O or no metal, the most changed one is added, which is that within 4 Å whose 1s level the defect moves most, up or down. In, Ga and Zn count as bonded to O within 2.65, 2.35 and 2.5 Å, and to H within 2.45, 2.2 and 2.25, and H to O within 1.3.", "film's_making": "The film is modelled by 8 cubic, periodic and stoichiometric cells of 168 atoms, with no surface and no hydrogen of their own. A learned potential cooled each from a melt, at 10 K/ps from 1,900 to 700 K, at no pressure. r²SCAN relaxed the cells to zero pressure, though a cube keeps a shear stress of about 1 GPa, and aged them: it put a vacancy (neutral, and +2) or a proton at each O, or a hydride beside each metal atom, relaxed, undid that and relaxed again, and kept any form that was over 0.04 eV lower with no O–O or metal–metal bond. A wider search can still find lower ones. A sputtered or ALD film isn't made so, and its structure may differ.", "known_errors": "Against PySCF's r²SCAN with all electrons in 11 small molecules, the gradients at In, Ga and Zn were on average 10 to 12% too small with the usual potentials, and 2 to 4% with semicore ones, which free the next s and p shells. With either they were about 4% too small at O, and 3% too large at H. In four cells of amorphous InGaZnO₄, semicore potentials raised In's by 10%, Ga's by 9% and Zn's by 4%. No value here is corrected for that. In five defects' cells with the usual potentials, a cutoff of 600 eV or four k-points moved an element's in r²SCAN by under 1% on average. No larger cell was tried, and no second code has repeated a film.", "lab_check": "Against seven measured couplings of Zn, Ga and O in crystalline oxides and hydroxides, r²SCAN's median miss was 20%, which misses our bar of 15%, LAK's 20% and HSE06's 18%. r²SCAN's were 20 to 26% too small at three Ga, 43% at the one Zn, and up to 17% too large at three O. With semicore potentials, which we tried afterwards, its median miss was 18%. We found none at In or H, or in a film.", "series": "Quadrupole couplings: added H atoms in amorphous Ga–Zn oxide (Ga:Zn = 2:1)", "cell": {"name": "cell 1, site 101", "atoms_with_no_defect": "Ga48 Zn24 O96", "side_Å": 12.83, "film's_density_g/cm³": 5.08}, "charge": "+1", "hydrogen_is": "a hydroxyl", "atoms_within_4_Å_of_the_defect_or_described_below,_by_their_numbers_in_this_cell,_xyz_in_Å": "H 168: 0.00 0.00 0.00; O 119: 0.58 -0.35 -0.74; O 138: -0.90 0.40 1.25; Zn 67: -1.29 -1.48 1.23; Ga 24: 1.95 0.89 -0.98; Zn 48: -0.17 -1.20 -2.31; O 110: -2.16 1.26 -1.21; Zn 66: -2.01 1.88 0.63; O 85: 0.90 2.13 -1.93; O 82: 2.40 1.75 0.54; Ga 21: -0.83 1.72 -2.39; Ga 14: -0.27 0.86 2.93; O 101: 0.28 -2.61 1.64; Zn 59: 1.02 3.03 1.04; O 125: -0.76 3.37 0.53; O 155: -0.76 0.30 -3.52; O 77: -2.35 -2.84 0.34; O 142: 3.26 -0.14 -1.80; O 132: -1.73 -2.21 -2.46; O 113: 0.94 2.27 2.89; O 107: -1.76 -1.20 3.22; O 143: 0.91 -0.29 3.74; Ga 10: 1.06 -2.05 3.23; O 76: 1.28 -2.29 -2.99", "nuclei": [{"nucleus": "²H of atom 168", "is": "a hydroxyl's H", "neighbours_(and_how_many_O_each_metal_has)": "nearest O at 1.001 and 1.59 Å; its O has Ga at 1.86 Å (4 O), Zn at 1.93 Å (4 O)", "C_Q_MHz": {"r²SCAN": 0.186, "LAK": 0.183, "HSE06": 0.185}, "η": {"r²SCAN": 0.12, "LAK": 0.13, "HSE06": 0.13}}, {"nucleus": "¹⁷O of atom 119", "is": "a hydroxyl's O", "neighbours_(and_how_many_O_each_metal_has)": "Ga at 1.86 Å (4 O), Zn at 1.93 Å (4 O); H at 1.001 Å", "from_the_defect_Å": 1.0, "in_the_perfect_film": "Ga at 1.81 Å (4 O), Zn at 1.91 Å (4 O), Zn at 1.94 Å (4 O)", "moved_from_there_Å": 0.28, "in_the_perfect_film_in_r²SCAN": {"C_Q_MHz": 5.13, "η": 0.76}, "C_Q_MHz": {"r²SCAN": 5.94, "LAK": 5.76, "HSE06": 6.05}, "η": {"r²SCAN": 0.57, "LAK": 0.67, "HSE06": 0.57}}, {"nucleus": "⁶⁷Zn of atom 67", "is": "the most changed metal within 4 Å", "neighbours": "O at 1.93, 1.94, 1.98 and 2.06 Å; nearest metal Ga at 3.06 Å", "from_the_defect_Å": 2.32, "in_the_perfect_film": "O at 1.93, 1.94, 1.99 and 2.06 Å; nearest metal Zn at 3.12 Å", "moved_from_there_Å": 0.82, "in_the_perfect_film_in_r²SCAN": {"C_Q_MHz": 15.9, "η": 0.47}, "C_Q_MHz": {"r²SCAN": -21.3, "LAK": -21.5, "HSE06": -22.3}, "η": {"r²SCAN": 0.86, "LAK": 0.87, "HSE06": 0.82}}], "other_atoms_within_4_Å": {"columns": "the atom (and its neighbours), its distance from the defect in Å, C_Q in MHz in the perfect film in r²SCAN, the same here in r²SCAN, LAK and HSE06, and η here in r²SCAN", "rows": ["O 138 (GaZn2) 1.59 4.82 3.49 3.28 3.63 0.74", "Ga 24 (4 O) 2.36 -19.1 16.9 17.0 17.5 0.71", "Zn 48 (4 O) 2.60 14.2 15.9 16.0 -16.4 0.96", "O 110 (Ga2Zn) 2.78 5.21 5.16 4.81 5.35 0.80", "Zn 66 (4 O) 2.83 18.8 -15.1 -15.3 -15.6 0.64", "O 85 (Ga3) 3.01 5.05 4.91 4.58 5.09 0.42", "O 82 (GaZn2) 3.02 -4.43 -3.90 -3.67 -4.06 1.00", "Ga 21 (4 O) 3.06 14.4 13.8 13.7 14.1 0.44", "Ga 14 (4 O) 3.06 17.2 8.2 8.2 8.4 0.89", "O 101 (Ga2Zn) 3.10 5.51 4.91 4.62 5.01 0.62", "Zn 59 (4 O) 3.36 -21.8 -22.6 -22.7 -23.6 0.35", "O 125 (GaZn2) 3.50 -3.61 -3.50 -3.38 -3.61 0.99", "O 155 (Ga2Zn) 3.62 5.45 5.49 5.02 5.71 0.47", "O 77 (Ga2Zn) 3.70 5.15 5.30 4.96 5.46 0.73", "O 142 (Ga2Zn2, was Ga2Zn) 3.72 -3.85 -4.03 -3.85 -4.19 0.50", "O 132 (GaZn2) 3.73 5.00 5.10 4.69 5.28 0.64", "O 113 (Ga2Zn) 3.79 3.67 4.03 3.79 4.19 0.66", "O 107 (Ga2Zn) 3.86 3.75 4.64 4.44 4.74 0.60", "O 143 (Ga2Zn, was Ga3Zn) 3.86 -3.59 -3.43 -3.24 -3.57 0.78", "Ga 10 (4 O) 3.97 -10.9 15.0 14.8 15.5 0.89", "O 76 (Ga2Zn) 3.98 5.37 5.53 5.03 5.75 0.48"]}, "run_times": ["r²SCAN ground state, with core levels and field gradients, in VASP, 2 runs (168 to 169 atoms): 530 to 550 s each on 16 vCPUs (AMD EPYC, Intel Xeon).", "LAK ground state, with core levels and field gradients, in VASP (169 atoms): 528 s on 16 vCPUs (Intel Xeon).", "HSE06 ground state, with core levels and field gradients, in VASP (169 atoms): 3,292 s on 16 vCPUs (AMD EPYC)."]}